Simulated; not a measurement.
{"material": "amorphous Ge₁₆Se₇₅Te₉", "family": "infrared chalcogenide glasses", "design": {"base": "Se", "second": "Te", "second_percent": 9, "third": "Ge", "third_percent": 16, "fourth": null, "fourth_percent": 0}, "nominal_atomic_percent": {"Ge": 16.0, "Se": 75.0, "Te": 9.0}, "method": "One cell of this glass, which learned potentials quenched from the melt and DFT then relaxed. One cell's values scatter about the glass's. The melts were cooled under a load, which was chosen to bring six trial glasses near their measured densities. So fast a quench leaves more disorder than a real glass has, and the composition may really crystallise or unmix. VASP then calculated the cells in r²SCAN+rVV10 at one k-point, without spin. A cell counts as relaxed if no force is over 0.15 eV/Å. A learned potential proposes how the ions follow a strain or a field, and directions in which it slides are pinned. That can leave one cell's modulus a fifth too high. The moduli are Voigt's averages, an upper bound. Neighbours are counted within 0.4 Å of the sum of their covalent radii but not across four-membered rings, and their means are over the atoms. The mean bond length averages each kind of bond's median. The formation energy is from the elements' crystals and molecules, whose runs had their own cutoff and k-meshes, with no correction. The electrons' responses are plain r²SCAN's. The spectrum is of independent electrons on a finer mesh, with the empty bands raised by HSE06's shift. Tauc's line is fitted where α is 100,000 to 400,000 per cm. The index is at 1550 nm, from that spectrum alone. The index leaves out the defects' absorption, below the Tauc gap or under 0.25 eV in r²SCAN. A nearly gapless cell's index can be a fifth from the others'.", "check_against_measurements": {"summary": "Against measurements on chalcogenide films and glasses, this method's mean error, and its root-mean-square error in a change, were: density 3% low and 4% (32 cases, and 1 with no value); Young's modulus 14% low and 20% (32 cases); index 7% high and 11% (18 cases); dielectric constant κ 4% high and 24% (8 cases, and 2 with no value); Tauc gap 22% low and 29% (27 cases). Over amorphous materials of all sorts, they were 1% high and 2% for 50 bond lengths, and 1% high and 13% for 53 coordination numbers. Between like materials the Tauc gap did no better than predicting no change. There were too few cases to judge dielectric constant κ. No formation energy or thermal conductivity was compared.", "properties": {"density": {"bar": "met", "least_change_taken_as_resolved": "10%"}, "Young's modulus": {"bar": "missed, with an error in a change of 20%, against a bar of 13% and 44% for predicting no change", "least_change_taken_as_resolved": "22%"}, "refractive index": {"bar": "missed, with an error in a change of 11%, against a bar of 3.5% and 22% for predicting no change", "least_change_taken_as_resolved": "13%"}, "mean bond length": {"bar": "missed, with an error in a change of 2.7% among films, against a bar of 2% and 22% for predicting no change", "least_change_taken_as_resolved": "4%"}, "mean coordination number": {"bar": "missed, with an error in a change of 13% (15% among films), against a bar of 10% and 69% for predicting no change", "least_change_taken_as_resolved": "17%"}}, "failed": {"Tauc gap, between like materials": "an error in a change of 29%, against a bar of 9% and 24% for predicting no change"}}, "atoms_in_the_cell": {"Ge": 16, "Se": 75, "Te": 9}, "density_g_per_cm3": 4.36, "youngs_modulus_gpa": 13.585, "mean_coordination": 2.34, "mean_bond_length_angstrom": 2.41, "formation_energy_ev_per_atom": -0.054, "static_dielectric_constant": 10.434, "refractive_index": 2.686, "tauc_gap_ev": 1.357, "bulk_modulus_gpa": 11.907, "shear_modulus_gpa": 5.186, "electronic_dielectric_constant": 7.126, "hse06_gap_between_levels_at_gamma_ev": 1.417, "failures": [], "structure_from_the_learned_potential": {"cubic_cell_side_angstrom": 14.558, "positions_angstrom": {"Ge": [[8.971, 9.661, 5.699], [2.782, 5.527, 5.706], [12.627, 5.757, 1.396], [6.384, 0.183, 5.036], [1.039, 8.356, 6.865], [3.169, 13.804, 12.289], [8.043, 9.305, 12.285], [0.22, 13.49, 13.01], [12.287, 2.671, 8.042], [11.746, 12.727, 14.506], [3.753, 2.421, 4.665], [1.524, 14.16, 4.361], [7.417, 9.094, 8.756], [14.408, 6.871, 3.717], [4.108, 12.707, 6.733], [7.537, 13.966, 8.311]], "Se": [[5.268, 13.291, 8.728], [12.305, 5.47, 10.295], [13.359, 4.099, 14.42], [9.503, 7.681, 11.346], [13.895, 7.771, 1.59], [8.959, 12.617, 9.555], [3.717, 10.531, 7.621], [11.762, 6.01, 8.06], [8.355, 14.019, 6.095], [14.089, 11.433, 7.936], [4.057, 1.103, 11.075], [11.617, 3.208, 10.328], [3.031, 0.922, 3.023], [11.075, 10.22, 6.674], [10.633, 2.495, 4.8], [1.909, 3.346, 5.812], [13.63, 0.793, 7.873], [6.552, 5.287, 9.349], [7.774, 1.595, 9.269], [11.229, 13.702, 12.366], [4.949, 12.354, 12.842], [13.089, 0.568, 12.576], [1.955, 1.767, 10.29], [4.453, 4.402, 9.837], [2.193, 6.708, 3.726], [1.546, 12.309, 2.873], [3.199, 8.481, 1.043], [7.009, 1.375, 3.075], [1.803, 8.977, 12.322], [9.741, 8.741, 9.264], [13.615, 0.82, 1.934], [13.625, 8.138, 5.556], [1.137, 5.22, 11.206], [7.961, 9.103, 2.309], [13.853, 11.697, 14.26], [8.438, 7.368, 5.682], [8.182, 14.097, 2.167], [5.952, 8.623, 3.364], [0.228, 10.739, 3.988], [0.286, 9.39, 8.855], [3.936, 8.927, 13.426], [7.686, 0.557, 11.432], [5.156, 12.718, 4.618], [4.296, 10.023, 2.415], [5.999, 4.808, 0.232], [6.102, 14.026, 13.987], [9.409, 4.286, 3.971], [6.97, 8.103, 14.066], [2.789, 8.079, 10.4], [11.601, 12.064, 5.283], [7.258, 2.437, 12.79], [0.714, 3.568, 1.211], [4.928, 4.11, 3.496], [10.079, 11.079, 0.393], [6.771, 6.008, 12.896], [7.179, 10.573, 6.95], [2.057, 13.915, 6.663], [1.439, 12.648, 11.156], [1.948, 0.066, 14.162], [5.169, 1.649, 6.409], [1.906, 6.337, 7.732], [2.397, 5.048, 0.577], [10.106, 2.357, 7.095], [6.463, 12.736, 1.422], [10.393, 6.337, 0.816], [13.059, 4.891, 3.611], [6.436, 10.035, 10.716], [8.939, 10.806, 3.616], [5.162, 5.508, 5.432], [12.518, 11.049, 3.375], [11.483, 14.452, 1.59], [2.849, 9.421, 5.733], [1.039, 3.046, 12.051], [8.768, 11.445, 13.007], [13.377, 4.564, 7.155]], "Te": [[10.429, 4.835, 13.302], [3.587, 5.915, 11.76], [3.996, 3.48, 13.859], [9.397, 2.476, 14.226], [10.66, 6.433, 4.675], [13.715, 0.687, 4.556], [12.634, 12.049, 10.012], [11.201, 13.962, 8.653], [5.648, 7.303, 8.052]]}}, "structure_relaxed_by_dft": {"cubic_cell_side_angstrom": 14.637, "positions_angstrom": {"Ge": [[9.08, 9.672, 5.747], [2.826, 5.583, 5.734], [12.781, 5.732, 1.413], [6.36, 0.219, 5.081], [1.094, 8.449, 6.905], [3.12, 13.924, 12.409], [8.075, 9.335, 12.353], [0.15, 13.554, 13.097], [12.376, 2.674, 8.012], [11.702, 12.825, 14.554], [3.726, 2.432, 4.707], [1.478, 14.222, 4.42], [7.508, 9.163, 8.836], [14.536, 6.904, 3.757], [4.123, 12.79, 6.755], [7.546, 14.066, 8.339]], "Se": [[5.287, 13.369, 8.751], [12.387, 5.411, 10.323], [13.598, 4.008, 14.609], [9.487, 7.67, 11.407], [14.016, 7.774, 1.612], [8.954, 12.731, 9.617], [3.802, 10.6, 7.615], [11.942, 6.058, 8.108], [8.354, 14.138, 6.114], [14.128, 11.467, 7.916], [3.963, 1.152, 11.166], [11.592, 3.182, 10.268], [2.963, 0.935, 3.077], [11.188, 10.239, 6.707], [10.685, 2.54, 4.743], [1.914, 3.408, 5.875], [13.702, 0.764, 7.888], [6.584, 5.377, 9.603], [7.712, 1.636, 9.281], [11.232, 13.748, 12.386], [4.911, 12.473, 12.947], [13.103, 0.536, 12.568], [1.865, 1.71, 10.27], [4.501, 4.398, 9.901], [2.243, 6.758, 3.742], [1.511, 12.41, 2.889], [3.381, 8.422, 0.939], [6.967, 1.375, 3.092], [1.899, 8.922, 12.482], [9.82, 8.822, 9.382], [13.623, 0.808, 1.983], [13.747, 8.191, 5.592], [1.007, 5.196, 10.993], [7.993, 9.114, 2.423], [13.829, 11.791, 14.362], [8.577, 7.378, 5.754], [8.139, 14.133, 2.23], [5.933, 8.675, 3.439], [0.209, 10.815, 4.004], [0.357, 9.493, 8.911], [4.155, 8.956, 13.41], [7.661, 0.621, 11.46], [5.143, 12.82, 4.63], [4.289, 10.004, 2.394], [6.269, 4.852, 0.505], [6.155, 14.156, 14.005], [9.515, 4.377, 3.948], [6.989, 8.212, 14.177], [2.67, 8.168, 10.426], [11.682, 12.119, 5.358], [7.288, 2.537, 12.815], [0.889, 3.675, 1.349], [4.899, 4.123, 3.519], [9.939, 11.289, 0.443], [6.979, 6.006, 13.196], [7.266, 10.587, 6.979], [2.03, 13.938, 6.711], [1.433, 12.698, 11.278], [1.85, 0.116, 14.251], [5.142, 1.684, 6.468], [1.975, 6.43, 7.768], [2.422, 5.111, 0.324], [10.19, 2.437, 7.054], [6.427, 12.846, 1.366], [10.565, 6.258, 0.729], [13.199, 4.909, 3.654], [6.487, 10.119, 10.767], [8.928, 10.857, 3.682], [5.204, 5.505, 5.465], [12.57, 11.147, 3.417], [11.496, 14.561, 1.573], [2.888, 9.514, 5.734], [0.866, 3.066, 11.917], [8.71, 11.515, 13.067], [13.516, 4.573, 7.177]], "Te": [[10.675, 4.655, 13.369], [3.421, 5.922, 11.712], [4.316, 3.535, 14.196], [9.439, 2.378, 14.22], [10.821, 6.46, 4.73], [13.749, 0.671, 4.605], [12.698, 12.108, 10.028], [11.255, 14.023, 8.702], [5.816, 7.31, 8.116]]}}, "run_times": ["melt and quench on a learned NEP in LAMMPS, and an anneal on PET-MAD-S 1.6, 6 runs (100 atoms): 1,077 to 1,270 s each on 4 vCPUs (AMD EPYC).", "r²SCAN+rVV10 relaxation in VASP, 6 runs (100 atoms): 763 to 1,814 s each on 16 vCPUs (AMD EPYC).", "r²SCAN response to a field in VASP, 4 runs (100 atoms): 1,074 to 2,493 s each on 16 vCPUs (AMD EPYC, Intel Xeon).", "r²SCAN+rVV10 force constants in VASP, 3 runs (100 atoms): 418 to 681 s each on 16 vCPUs (AMD EPYC, Intel Xeon).", "r²SCAN+rVV10 elastic constants in VASP, 6 runs (100 atoms): 779 to 1,997 s each on 16 vCPUs (AMD EPYC, Intel Xeon).", "HSE06 levels in VASP, 4 runs (100 atoms): 162 to 268 s each on 16 vCPUs (AMD EPYC).", "r²SCAN optical spectrum in VASP, 4 runs (100 atoms): 492 to 1,013 s each on 16 vCPUs (AMD EPYC, Intel Xeon).", "r²SCAN+rVV10 force constants in VASP, with no result: 333 s on 16 vCPUs (AMD EPYC)."]}